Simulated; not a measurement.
{"formula": "Ag2InGaTe2Se2", "space_group": "C2", "property": "effective masses", "method": {"name": "r²SCAN+rVV10 without spin–orbit coupling or phonons, as the bare bands' conductivity masses, averaged over each edge's carriers at 300 K", "program": "The DFT code and BoltzTraP2 26.3.1", "known_error": "In our tests against HSE06 with spin–orbit coupling, r²SCAN's mean masses were 8% off for the electrons of 12 semiconductors and 13% off for the holes of nine, which were mostly too light."}, "notes": ["A carrier's mass is the harmonic mean over directions.", "The distance to the next band is the least at one k-point, among the states within 0.1 eV of the edge.", "Spin–orbit coupling on its heavy atoms can change the masses markedly.", "The remaining notes are on the crystal's structure and ground state.", "r²SCAN+rVV10 puts Cu's and Ag's filled d levels too high, so such a compound's gap is typically 0.6 to 1.1 eV too narrow, and can close.", "With spin–orbit coupling a gap in r²SCAN+rVV10 is usually too narrow, so it needn't be nearer the real one than the gap without."], "values": {"electron_mass_mₑ": 0.089, "electron_masses_by_direction_mₑ": {"along b": 0.085, "at 2° from c": 0.085, "at 2° from the normal to the bc plane": 0.1}, "electron_density_of_states_mass_mₑ": 0.082, "effective_density_of_conduction_states_at_300_K_per_cm3": 5.9e+17, "conduction_bottom_at": "Γ", "distance_to_the_next_conduction_band_eV": 1.82, "hole_mass_mₑ": 0.67, "hole_masses_by_direction_mₑ": {"at 17° from c": 0.61, "along b": 0.65, "at 17° from the normal to the bc plane": 0.78}, "hole_density_of_states_mass_mₑ": 1.1, "effective_density_of_valence_states_at_300_K_per_cm3": 3.1e+19, "valence_top_at": "Γ", "distance_to_the_next_valence_band_eV": 0.02}, "structure": {"cell": {"a": 8.828, "b": 11.859, "c": 6.145, "beta": 134.27}, "sites": [["Ag", "2a", 0, 0, 0], ["Ag", "2b", 0, 0.7805, 0.5], ["In", "2a", 0, 0.5126, 0], ["Ga", "2b", 0, 0.2735, 0.5], ["Te", "4c", 0.2359, 0.148, 0.4862], ["Se", "4c", 0.2249, 0.3868, 0.9615]], "relaxed_in": "r²SCAN+rVV10", "starting_structure": "a calculated one from the Materials Project"}, "ground_state": {"method": "r²SCAN+rVV10", "program": "dft", "energy_above_hull_meV_per_atom": 23, "magnetic_order": "none"}, "run_times": {"this_property": ["r²SCAN+rVV10 single point with band energies, 5 runs (8 atoms, 96 k-points): from 20 s (bands at 75 k-points) to 42 s (bands at 320 k-points) on 16 vCPUs (AMD EPYC), summing to 3.1 min.", "BoltzTraP2, band interpolation and Boltzmann transport (8 atoms, 4 bands, 598 irreducible k-points): 6 s on 4 vCPUs (AMD EPYC).", "Together these used 49 vCPU-minutes."]}}